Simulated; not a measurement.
{"formula": "AcCoOsO6", "space_group": "P312", "property": "band gap", "method": {"name": "HSE06, without phonons or spin–orbit coupling", "program": "dft", "known_error": "In our one test on a magnet of a 4d or 5d metal HSE06's gap was about 2 eV wider than the measured one, and in 44 magnetic insulators of 3d metals it missed by 0.7 eV on average."}, "notes": ["The least direct gap is taken within one spin.", "If this gap lies between the filled and the empty d levels of Co, HSE06 may overstate it, since in pyrite it sets such levels over 1 eV farther apart than GW does (Zhang and Jiang, 2021, Front. Chem. 9, 747972).", "HSE06 with spin–orbit coupling isn't set up here for magnets.", "Spin–orbit coupling, which is left out, may change this gap.", "An atomic sphere holds only a third to three quarters of a 4d or 5d ion's spin.", "The remaining notes are on the crystal's structure and ground state.", "The magnetic orders were compared without spin–orbit coupling, which is strong on Os, and can change which is lowest.", "r²SCAN+U can choose the wrong magnetic order, or give one to a crystal that really has none."], "caution": "Some of these results are doubtful; see the notes after them.", "structure": {"cell": {"a": 5.087, "c": 5.342}, "sites": [["Co", "1a", 0, 0, 0], ["Ac", "1d", "1/3", "2/3", 0.5], ["Os", "1e", "2/3", "1/3", 0], ["O", "6l", 0.3313, 0.0472, 0.8006]], "relaxed_in": "r²SCAN+U (U = 2.3 eV on Co)", "starting_structure": "a calculated one from the Alexandria database"}, "values": {"band_gap_eV": 1.09, "gap_type": "indirect", "valence_top_at": "L", "conduction_bottom_at": "Γ", "least_direct_gap_eV": 1.22, "least_direct_gap_at": "L", "band_gap_with_spin_orbit_eV": null, "sizes_of_the_largest_moments_within_atomic_spheres_μB": {"Os": 0.89, "O": 0.12}}, "ground_state": {"method": "r²SCAN+U", "program": "dft", "energy_above_hull_meV_per_atom": 52, "band_gap_eV": 0.0, "band_gap_with_spin_orbit_eV": 0.0, "magnetic_order": "ferromagnetic", "kind_of_order_is_decided_in_this_method": false}, "notes_on_the_results": {"notes": ["Both edges belong to the majority spin.", "HSE06 can hold up moments and open a false gap in a compound of a 4d or 5d metal that is really a metal, as many ruthenates and molybdates are.", "The structure was relaxed as a metal's, since r²SCAN+U leaves it no gap.", "The remaining notes are on the crystal's structure and ground state.", "The magnetic order is undecided, since a further order might lie lower by a rougher run, and the search that included it couldn't be completed.", "A distortion to a lower symmetry strains the crystal by up to 1.7% and shifts atoms by up to 0.04 Å, which is averaged out in the structure that is given.", "The crystal comes out as a metal with its U, which suits insulators: a U favours moments, and an order of charges or orbitals that would open a gap can be missed."]}, "run_times": {"this_property": ["HSE06 single point with band energies, 2 runs (9 atoms, 135 k-points, spin-polarised): 1.8 min (bands at 5 k-points) and 2.0 min (bands at 8 k-points) on 16 vCPUs (Intel Xeon)."]}}